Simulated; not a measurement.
{"formula": "TaNb4Ir5", "space_group": "P4/mmm", "property": "plasma frequency and Fermi velocity", "method": {"name": "r²SCAN", "program": "The DFT code and BoltzTraP2 26.3.1", "known_error": "In our tests on 28 metals, its plasma frequencies missed the measured ones by 13% in the median and were mostly too high, most of all in the magnets Fe and FeSn, at 1.7 and 2.6 times the measured."}, "notes": ["BoltzTraP2 interpolated the bands from 867 irreducible k-points. The sums over the Fermi surface are at 300 K, without spin–orbit coupling. The plasma frequency is Drude's, unscreened. All electrons are taken to have one mean free path λ, which isn't calculated. Correlations that make electrons heavier are left out."], "structure": {"cell": {"a": 2.865, "c": 19.305}, "sites": [["Ta", "1a", 0, 0, 0], ["Nb", "2g", 0, 0, 0.2], ["Nb", "2g", 0, 0, 0.3999], ["Ir", "1d", 0.5, 0.5, 0.5], ["Ir", "2h", 0.5, 0.5, 0.0984], ["Ir", "2h", 0.5, 0.5, 0.3]], "relaxed_in": "r²SCAN", "starting_structure": "a calculated one from the Alexandria database"}, "values": {"plasma_frequency_eV": 7.32, "rms_fermi_velocity_1e5_m_per_s": 6.63, "resistivity_times_mean_free_path_1e-16_ohm_m2": 6.45, "lowest_plasma_frequency_eV": 6.81, "highest_plasma_frequency_eV": 7.57, "resistivity_times_mean_free_path_along_best_axis_1e-16_ohm_m2": 5.84, "resistivity_times_mean_free_path_along_worst_axis_1e-16_ohm_m2": 8.17}, "ground_state": {"method": "r²SCAN", "program": "dft", "energy_above_hull_meV_per_atom": 13, "magnetic_order": "none"}, "notes_on_the_results": {"notes": ["The plasma frequency is 7.57 eV in the ab plane and 6.81 along c, with a root mean square of 7.32. On their own k-mesh, these sums have 0.74 states per eV and atom at the Fermi level.", "The resistivity times λ is 5.84 × 10⁻¹⁶ Ω m² in the ab plane and 8.17 along c, with a harmonic mean of 6.45."]}, "run_times": {"this_property": ["r²SCAN single point with band energies (10 atoms, 288 k-points, bands at 70 k-points): 23 s on 4 vCPUs (AMD EPYC).", "r²SCAN single point with band energies, 6 runs (10 atoms, 288 k-points): from 11 s (bands at 155 k-points) to 19 s (bands at 867 k-points) on 16 vCPUs (AMD EPYC), summing to 92 s.", "BoltzTraP2, band interpolation and Boltzmann transport, 4 runs (10 atoms, 15 bands): from 16 s (364 irreducible k-points) to 25 s (867 irreducible k-points) on 4 vCPUs (AMD EPYC), summing to 80 s.", "Together these used 31 vCPU-minutes."]}}